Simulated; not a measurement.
{"formula": "SrMgRhZn", "space_group": "R3m", "property": "plasma frequency and Fermi velocity", "method": {"name": "r²SCAN", "program": "The DFT code and BoltzTraP2 26.3.1", "known_error": "In our tests on 28 metals, its plasma frequencies missed the measured ones by 13% in the median and were mostly too high, most of all in the magnets Fe and FeSn, at 1.7 and 2.6 times the measured."}, "notes": ["BoltzTraP2 interpolated the bands from 264 irreducible k-points. The sums over the Fermi surface are at 300 K, without spin–orbit coupling. The plasma frequency is Drude's, unscreened. All electrons are taken to have one mean free path λ, which isn't calculated. Correlations that make electrons heavier are left out."], "values": {"plasma_frequency_eV": 3.87, "rms_fermi_velocity_1e5_m_per_s": 5.73, "resistivity_times_mean_free_path_1e-16_ohm_m2": 20.8, "lowest_plasma_frequency_eV": 2.6, "highest_plasma_frequency_eV": 4.37, "resistivity_times_mean_free_path_along_best_axis_1e-16_ohm_m2": 17.7, "resistivity_times_mean_free_path_along_worst_axis_1e-16_ohm_m2": 32.0}, "structure": {"cell": {"a": 4.403, "c": 17.132}, "sites": [["Sr", "3a", 0, 0, 0], ["Mg", "3a", 0, 0, 0.188], ["Rh", "3a", 0, 0, 0.8021], ["Zn", "3a", 0, 0, 0.4618]], "relaxed_in": "r²SCAN", "starting_structure": "a calculated one from the Alexandria database"}, "ground_state": {"method": "r²SCAN", "program": "dft", "energy_above_hull_meV_per_atom": 83, "magnetic_order": "none"}, "notes_on_the_results": {"notes": ["The plasma frequency is 4.37 eV in the ab plane and 2.60 along c, with a root mean square of 3.87. On their own k-mesh, these sums have 0.42 states per eV and atom at the Fermi level.", "The resistivity times λ is 17.7 × 10⁻¹⁶ Ω m² in the ab plane and 32.0 along c, with a harmonic mean of 20.8."]}, "run_times": {"this_property": ["r²SCAN single point with band energies, 3 runs (4 atoms, 500 k-points): from 10 s (bands at 98 k-points) to 25 s (bands at 320 k-points) on 4 vCPUs (AMD EPYC), summing to 48 s.", "BoltzTraP2, band interpolation and Boltzmann transport, 2 runs (4 atoms, 3 bands): 6 s (98 irreducible k-points) and 7 s (264 irreducible k-points) on 4 vCPUs (AMD EPYC).", "Together these used 4.1 vCPU-minutes."]}}